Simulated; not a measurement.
{"formula": "Sc3Fe7Ga2", "space_group": "R-3m", "property": "magnetic ground state among collinear orders", "method": {"name": "r²SCAN", "program": "dft", "known_error": "On metals of V to Ni other than oxides and halides in our tests, it told rightly whether a magnet has a net moment or is an antiferromagnet in 82 of 96, made strong magnets' net moments 14% too large on average, and gave moments to 13 of 22 that have no magnetic order. Its competing phases and elements may have used any of our builds. Put on one zero, their energies agreed within 0.13 meV per atom in nine of ten, but about one magnetic run in fifty ended in another state."}, "notes": ["The moments are spins alone, and a site's is that within a sphere whose radius is about 0.4 of its atom's shortest bond.", "A label such as Sc1 counts that element's sites, in the structure's order.", "Moments that are too large can reverse the polarisation's sign, as they do in iron.", "r²SCAN puts the magnetic metals Cr, Fe and Co too low in energy beside many of their compounds, so one that has been made can seem unstable, most of all where that element is among its competing phases.", "In our tests r²SCAN made most magnetic metals' net moments too large, a few by over half. A weak moment can be several times too large, and even a large one may not be real."], "caution": "Some of these results are doubtful; see the notes after them.", "structure": {"cell": {"a": 5.04, "c": 23.978}, "sites": [["Sc", "3a", 0, 0, 0], ["Sc", "6c", 0, 0, 0.1416], ["Fe", "3b", 0, 0, 0.5], ["Fe", "18h", 0.1665, 0.8335, 0.2488], ["Ga", "6c", 0, 0, 0.3328]], "relaxed_in": "r²SCAN", "starting_structure": "a guess, made by putting other elements into a known structure and scaling its cell"}, "values": {"magnetic_order": "ferrimagnetic", "kind_of_order_is_decided_in_this_method": true, "net_moment_μB_per_formula_unit": 13.04, "magnetisation_T": 0.86, "site_moments_μB": {"Sc1": -0.6, "Sc2": -0.59, "Fe1": 2.53, "Fe2": 2.51, "Ga": -0.12}, "spin_polarisation_at_fermi_level_percent": -26, "list_of_orders": [{"order": "parallel spins on Fe1 and Fe2 with Sc1 and Sc2 opposed", "energy_meV_per_magnetic_atom": 0}, {"order": "spins opposed in none of the Fe1–Fe2 pairs at 2.45 Å, none of the Fe2–Fe2 pairs at 2.52 Å and all at 4.05 Å", "energy_meV_per_magnetic_atom": 24}, {"order": "spins opposed in half of the Fe1–Fe2 pairs at 2.45 Å, none of the Fe2–Fe2 pairs at 2.52 Å and all at 4.05 Å", "energy_meV_per_magnetic_atom": 113}, {"order": "spins opposed in all of the Fe1–Fe2 pairs at 2.45 Å, none of the Fe2–Fe2 pairs at 2.52 Å and none at 4.05 Å", "energy_meV_per_magnetic_atom": 171}]}, "ground_state": {"method": "r²SCAN", "program": "dft", "energy_above_hull_meV_per_atom": 46}, "notes_on_the_results": {"notes": ["By their coarse meshes of k-points, the list's energies can be several meV off.", "The polarisation is averaged over about 0.1 eV, and is negative since it favours the minority spin.", "This is the lowest state found from 18 collinear starts. The list's distances and energies, per Fe, are from rougher runs with fewer k-points, on the structure relaxed from parallel spins. With the two compared states relaxed and with the full k-points, the best other state whose large spins aren't parallel lies 24 meV per Fe higher. The list leaves out further states, from +140 up."]}}